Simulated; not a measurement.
{"formula": "HfTi2NiPd3As4", "space_group": "Pm", "property": "plasma frequency and Fermi velocity", "method": {"name": "r²SCAN", "program": "The DFT code and BoltzTraP2 26.3.1", "known_error": "In our tests on 28 metals, its plasma frequencies missed the measured ones by 13% in the median and were mostly too high, most of all in the magnets Fe and FeSn, at 1.7 and 2.6 times the measured."}, "notes": ["BoltzTraP2 interpolated the bands from 819 irreducible k-points. The sums over the Fermi surface are at 300 K, without spin–orbit coupling. The plasma frequency is Drude's, unscreened. All electrons are taken to have one mean free path λ, which isn't calculated. Correlations that make electrons heavier are left out."], "caution": "Some of these results are doubtful; see the notes after them.", "structure": {"cell": {"a": 6.501, "b": 3.807, "c": 7.391, "beta": 90.13}, "sites": [["Hf", "1a", 0, 0, 0], ["Ti", "1a", 0.4899, 0, 0.1383], ["Ti", "1b", 0.5658, 0.5, 0.5157], ["Ni", "1a", 0.4077, 0, 0.7663], ["Pd", "1a", 0.9045, 0, 0.3833], ["Pd", "1b", 0.195, 0.5, 0.2552], ["Pd", "1b", 0.6599, 0.5, 0.8865], ["As", "1a", 0.3006, 0, 0.4614], ["As", "1a", 0.7918, 0, 0.6956], ["As", "1b", 0.2712, 0.5, 0.9138], ["As", "1b", 0.7658, 0.5, 0.2055]], "relaxed_in": "r²SCAN", "starting_structure": "a calculated one from the Open Quantum Materials Database"}, "values": {"plasma_frequency_eV": 0.9, "rms_fermi_velocity_1e5_m_per_s": 1.55, "resistivity_times_mean_free_path_1e-16_ohm_m2": 104, "lowest_plasma_frequency_eV": 0.76, "highest_plasma_frequency_eV": 0.98, "resistivity_times_mean_free_path_along_best_axis_1e-16_ohm_m2": 84.8, "resistivity_times_mean_free_path_along_worst_axis_1e-16_ohm_m2": 141}, "ground_state": {"method": "r²SCAN", "program": "dft", "energy_above_hull_meV_per_atom": 41, "magnetic_order": "none"}, "notes_on_the_results": {"notes": ["The plasma frequency is 0.98 eV along b, 0.95 at 7° from [101] and 0.76 at 14° from [10−1], with a root mean square of 0.90. On their own k-mesh, these sums have 0.22 states per eV and atom at the Fermi level.", "The resistivity times λ is 84.8 × 10⁻¹⁶ Ω m² along b, 101 along [101] and 141 at 9° from [10−1], with a harmonic mean of 104.", "In this method it has few carriers, whose number rests on a slight overlap of the bands, so these figures are only rough."]}, "run_times": {"this_property": ["r²SCAN single point with band energies, 5 runs (11 atoms, 240 k-points): from 27 s (bands at 116 k-points) to 57 s (bands at 320 k-points) on 16 vCPUs (Intel Xeon), summing to 4.0 min.", "BoltzTraP2, band interpolation and Boltzmann transport, 3 runs (11 atoms, 5 bands): from 2 s (116 irreducible k-points) to 6 s (819 irreducible k-points) on 4 vCPUs (AMD EPYC), summing to 10 s.", "Together these used 65 vCPU-minutes."]}}